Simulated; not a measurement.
{"formula": "Ba2CaAg2S4", "space_group": "C2/m", "property": "relaxed structure and formation energy", "method": {"name": "r²SCAN+rVV10", "program": "dft"}, "notes": ["A learned potential took the relaxation's first steps, and DFT finished it. No distortion of lower symmetry was looked for, except any that an order of spins or orbitals brings, so the crystal may be unstable against one.", "The hull is built from a list of measured and predicted phases of these elements, in the same method. Most of those were relaxed by a learned potential and then loosely by DFT, which in a few left the potential's cell as it was.", "In our tests the cohesive energies of 22 transition metals missed by 0.4 eV per atom on average, and a compound carries its elements' errors in proportion.", "A label such as S1 counts that element's sites, in the structure's order.", "Our list of phases has no other structure of this formula, so none was compared.", "r²SCAN+rVV10 puts Cu's and Ag's filled d levels too high, so such a compound's gap is typically 0.6 to 1.1 eV too narrow, and can close."], "structure": {"cell": {"a": 15.235, "b": 4.078, "c": 7.508, "beta": 110.78}, "sites": [["Ag", "4i", 0.3194, 0, 0.0029], ["Ba", "4i", 0.1305, 0, 0.566], ["Ca", "2a", 0, 0, 0], ["S", "4i", 0.206, 0, 0.2236], ["S", "4i", 0.4834, 0, 0.2521]], "relaxed_in": "r²SCAN+rVV10", "before_relaxation": {"source": "a calculated one from the Alexandria database", "space_group": "C2/m", "cell": {"a": 15.46, "b": 4.132, "c": 7.564, "beta": 110.65}, "sites": [["Ag", "4i", 0.3214, 0, 0.0007], ["Ba", "4i", 0.1315, 0, 0.5683], ["Ca", "2a", 0, 0, 0], ["S", "4i", 0.2064, 0, 0.2235], ["S", "4i", 0.483, 0, 0.2521]]}}, "values": {"formation_energy_eV_per_atom": -1.661, "energy_above_hull_meV_per_atom": 29, "cohesive_energy_eV_per_atom": 4.47, "band_gap_eV": 1.85, "gap_is_direct": true, "least_direct_gap_eV": 1.85, "density_g_per_cm3": 5.02, "volume_Å3_per_atom": 24.23, "magnetic_order": "none", "dimensions_of_bonding": 3, "is_polar": false, "nearest_neighbours_Å": {"Ag–S": 2.53, "Ca–S": 2.85, "Ba–S": 3.17}, "neighbours": {"Ag": "4 S (1 at 2.53, 2 at 2.59 and 1 at 2.79 Å) and 2 Ag at 2.93 Å [AgS₄ tetrahedron, angles 103 to 114°]", "Ba": "7 S (3 at 3.17, 2 at 3.27 and 2 at 3.32 Å)", "Ca": "6 S (4 at 2.85 and 2 at 2.99 Å) [CaS₆ octahedron]", "S1": "3 Ag (2 at 2.59 and 1 at 2.79 Å), 1 Ca at 2.99 Å and 3 Ba at 3.17 Å", "S2": "1 Ag at 2.53 Å, 2 Ca at 2.85 Å and 4 Ba (2 at 3.27 and 2 at 3.32 Å)"}, "shortest_distances_of_other_pairs_Å": {"Ag–Ca": 3.43, "Ag–Ba": 3.51, "Ba–Ba": 3.74}, "lowest_mixture_of_other_formulas": [{"formula": "BaAg2S2", "space_group": "R-3", "share_of_atoms": 0.556, "formation_energy_eV_per_atom": -1.068, "structure_is_from": "our own calculations"}, {"formula": "BaS", "space_group": "Fm-3m", "share_of_atoms": 0.222, "formation_energy_eV_per_atom": -2.448, "structure_is_from": "the Materials Project"}, {"formula": "CaS", "space_group": "Fm-3m", "share_of_atoms": 0.222, "formation_energy_eV_per_atom": -2.485, "structure_is_from": "the Materials Project"}], "energy_above_that_mixture_meV_per_atom": 29}, "notes_on_the_results": {"notes": ["Through its 4 S, Ag shares edges with 2 Ag, 3 Ba and 2 Ca, and corners with 2 Ag (Ag–S–Ag 104°), 7 Ba and 1 Ca. Through its 7 S, Ba shares faces with 3 Ba and 1 Ca, edges with 3 Ag, 4 Ba and 1 Ca, and corners with 7 Ag and 6 Ca. Through its 6 S, Ca shares faces with 2 Ba, edges with 4 Ag, 2 Ba and 2 Ca, and corners with 2 Ag and 12 Ba.", "The formation energy is relative to fcc Ag, bcc Ba, fcc Ca and orthorhombic S₈.", "The BaAg₂S₂ in the mixture lies 15 meV per atom below a measured form, which is in space group P-3m1 (COD 1509711).", "No moments survive from a start with parallel spins.", "The band gap is direct, at Γ."], "on_the_method": {"known_error": "On compounds with a large volume per atom in our tests, it missed measured formation enthalpies by 0.06 eV per atom and volumes by 1.7% on average. Its competing phases and elements may have used any of our builds. Put on one zero, their energies agreed within 0.13 meV per atom in nine of ten, but about one magnetic run in fifty ended in another state."}}, "run_times": {"relaxation_and_ground_state": ["The learned potential PET-MAD, first guess at the structure, which DFT may not use (9 atoms): 14 s on 4 vCPUs (AMD EPYC).", "r²SCAN+rVV10 single point (9 atoms, 48 k-points, spin-polarised): 13 s on 4 vCPUs (AMD EPYC).", "r²SCAN+rVV10 single point (9 atoms, 200 k-points): 8 s on 16 vCPUs (AMD EPYC).", "r²SCAN+rVV10 relaxation (9 atoms, 48 k-points, 5 steps): 8 s on 16 vCPUs (AMD EPYC).", "r²SCAN+rVV10 single point with band energies (9 atoms, 48 k-points, bands at 86 k-points): 10 s on 16 vCPUs (AMD EPYC).", "r²SCAN+rVV10 single point with band energies (9 atoms, 48 k-points, bands at 5 k-points): 9 s on 4 vCPUs (AMD EPYC).", "Together these used 9.3 vCPU-minutes."]}}